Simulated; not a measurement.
{"formula": "Ni4FeS4", "space_group": "I-42m", "property": "surface energy and work function", "of": {"face": "(0 0 1)", "terminations": ["1.5 Ni (out of 2 Ni), with 2 S at 1.27 Å beneath it as cut", "0.5 Ni (out of 2 Ni), with 2 S at 1.28 Å beneath it as cut"]}, "method": {"name": "r²SCAN on a slab", "program": "dft", "known_error": "In our r²SCAN tests on four faces of Fe and Ni, work functions were 0.25 to 1.0 eV too low, and Fe's mean surface energy matched measurement; other magnets' are untested."}, "notes": ["The slab was started in the crystal's magnetic order, and no other was tried at the face.", "The surface stress is rough: in our test on one face of a metal, it went from 0.8 to 1.9 N/m with the mesh and the thickness.", "The moments are sizes, for each element's outermost atoms, however deep those lie. Each is within a sphere whose radius is about 0.4 of its atom's shortest bond, so a change in that bond at the face changes the value by that alone.", "The cut shares one plane's atoms unevenly between the two sides, and a face that ends in a whole plane can have very different values.", "The cut breaks 15.2 Ni–S (2.20 to 2.22 Å) and 1.9 Ni–Fe (2.57 Å) bonds per nm², for the two new faces together.", "The slab's two sides differ, so its energy and stress are their means, and any pair of numbers is in the order of the terminations.", "The slab is bare and stoichiometric. A learned potential (PET-OMat) chose its cut and starting positions, from which r²SCAN relaxed it, with its middle held. A reconstruction may have been missed, and no other thickness was tried.", "The remaining notes are on the crystal's structure and ground state.", "r²SCAN can give a metal moments that are too large, or that the real one lacks, and can choose the wrong order."], "caution": "Some of these results are doubtful; see the notes after them.", "values": {"mean_surface_energy_J_per_m2": 0.9, "work_function_eV": [4.54, 4.61], "mean_tensile_surface_stress_averaged_over_directions_N_per_m": 0.0, "outer_atoms_move_out_from_slab_middle_A": [{"Ni": {"least": -1.55, "greatest": -0.68}}, {"Ni": -0.16}], "moment_within_spheres_of_topmost_atoms_μB": [{"Ni": 0.55, "Fe": 2.68}, {"Ni": 0.55, "Fe": 2.57}], "their_moment_within_spheres_in_the_crystal_μB": [{"Ni": 0.57, "Fe": 2.54}, {"Ni": 0.57, "Fe": 2.54}]}, "structure": {"cell": {"a": 5.131, "c": 10.215}, "sites": [["Ni", "4c", 0, 0.5, 0], ["Ni", "4e", 0, 0, 0.2513], ["Fe", "2a", 0, 0, 0], ["S", "8i", 0.2495, 0.2495, 0.3738]], "relaxed_in": "r²SCAN", "starting_structure": "a calculated one from the Open Quantum Materials Database", "slab": {"atoms": 36, "thickness_A": 10.2, "surface_cell": {"a": 5.13, "b": 10.26, "gamma": 90.0}}}, "ground_state": {"method": "r²SCAN", "program": "dft", "energy_above_hull_meV_per_atom": 56, "magnetic_order": "ferrimagnetic"}, "notes_on_the_results": {"notes": ["Relaxing forms new Ni–Ni bonds of 2.43 Å.", "It moves Ni atoms by up to 1.6 Å, so the values are of a face that has rearranged, and may no longer end as it was cut."]}, "run_times": {"this_property": ["The learned potential PET-OMat, first guess at the structure, which DFT may not use (9 atoms): 14 s on 4 vCPUs (AMD EPYC).", "The learned potential PET-OMat, screening and relaxations of candidate slabs, 3 runs (at most 96 atoms): from 40 s (1 face) to 5.7 min (12 faces) on 16 vCPUs, summing to 8.0 min.", "r²SCAN relaxation in a fixed cell, 4 runs (spin-polarised, cell with vacuum): from 3.2 min (36 atoms, 32 k-points, 6 steps) to 14 min (54 atoms, 32 k-points, 7 steps) on 16 vCPUs (Intel Xeon), summing to 32 min.", "r²SCAN single point, 8 runs (spin-polarised): from 85 s (36 atoms, 72 k-points, cell with vacuum) to 5.6 min (54 atoms, 55 k-points, cell with vacuum) on 16 vCPUs, summing to 24 min.", "Together these used 17 vCPU-hours.", "These runs were for 4 cuts of its faces together."]}}